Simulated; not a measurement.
{"material": "amorphous P₉Se₅₁Te₄₀", "nominal_atomic_percent": {"P": 9.0, "Se": 51.0, "Te": 40.0}, "how_its_cells_were_made": "A learned potential (a NEP) cooled 6 melts of about 100 atoms (starting temperature 1200 K) at 0.7 K/ps, under 0.3 GPa, and another, PET-MAD, annealed them. VASP, in r²SCAN+rVV10 without spin, then relaxed each glass's atoms and volume at 0 K. The melts were cooled under a load, which was chosen to bring six trial glasses near their measured densities. So fast a quench leaves more disorder than a real glass has, and the composition may really crystallise or unmix.", "cell": "Number 5 of 5. One cell's values scatter about the glass's.", "atoms_in_the_cell": {"P": 10, "Se": 52, "Te": 41}, "structure": {"method": "A learned potential's quench, last relaxed in r²SCAN+rVV10 by our DFT code.", "cubic_cell_side_angstrom": 14.962, "positions_angstrom": {"P": [[11.7, 3.49, 2.44], [14.77, 14.86, 12.84], [9.9, 3.55, 1.11], [4.89, 11.71, 0.71], [13.06, 5.23, 8.49], [8.31, 10.26, 11.67], [7.75, 13.04, 2.26], [11.21, 4.02, 8.72], [9.41, 0.84, 3.01], [8.51, 10.35, 9.45]], "Se": [[4.22, 4.62, 0.92], [13.02, 0.75, 13.9], [1.71, 0.7, 13.18], [1.64, 7.12, 9.6], [8.49, 2.93, 2.8], [8.72, 14.74, 1.1], [1.34, 9.01, 13.59], [1.11, 4.59, 6.31], [4.03, 13.0, 13.98], [12.03, 2.04, 8.3], [4.78, 5.55, 8.61], [7.61, 13.55, 8.13], [7.68, 6.11, 3.52], [13.25, 3.98, 0.86], [7.94, 13.18, 4.53], [10.86, 8.91, 2.45], [7.78, 8.27, 8.96], [9.39, 4.7, 7.5], [9.64, 5.73, 0.5], [13.26, 13.02, 1.49], [8.44, 11.2, 1.39], [1.86, 13.26, 9.98], [11.67, 1.18, 2.55], [12.01, 7.24, 8.79], [10.04, 2.21, 14.39], [2.44, 10.12, 11.8], [3.02, 0.54, 1.66], [14.94, 12.58, 13.24], [6.2, 10.4, 12.2], [1.06, 1.86, 1.44], [10.8, 10.12, 9.47], [10.12, 8.43, 6.01], [14.38, 11.0, 1.97], [2.29, 7.21, 3.56], [11.56, 6.69, 2.74], [4.31, 9.49, 4.89], [7.3, 2.55, 9.38], [2.0, 0.39, 8.76], [10.44, 4.35, 10.79], [14.04, 0.1, 10.67], [10.22, 12.88, 5.09], [5.5, 13.37, 2.25], [9.41, 11.95, 12.53], [8.06, 5.14, 13.67], [0.85, 5.08, 12.79], [0.7, 10.03, 5.38], [9.21, 8.24, 12.17], [1.05, 12.09, 6.56], [14.62, 14.56, 4.2], [2.82, 11.37, 1.53], [4.22, 10.62, 7.98], [11.47, 12.34, 0.18]], "Te": [[8.56, 2.38, 11.65], [14.36, 10.66, 9.07], [4.75, 1.97, 2.83], [6.1, 4.64, 10.44], [3.11, 8.88, 0.45], [1.8, 4.73, 10.47], [10.43, 5.91, 5.47], [6.68, 7.25, 13.26], [2.42, 6.72, 6.13], [12.87, 8.89, 14.26], [13.85, 8.54, 7.34], [11.01, 0.19, 5.93], [3.73, 8.27, 10.58], [4.67, 11.91, 5.76], [12.53, 11.71, 12.81], [12.84, 7.79, 11.66], [6.13, 13.61, 12.65], [6.17, 7.51, 2.06], [3.83, 2.28, 5.43], [6.44, 9.89, 3.34], [9.45, 0.45, 8.3], [13.41, 10.0, 4.12], [14.16, 6.06, 2.13], [0.37, 1.99, 3.9], [10.83, 12.74, 9.24], [4.36, 1.13, 9.18], [6.2, 1.4, 13.3], [7.68, 8.91, 6.4], [5.67, 14.78, 6.96], [11.75, 14.46, 11.66], [2.07, 13.51, 4.72], [13.29, 5.16, 12.25], [4.2, 2.97, 11.98], [6.48, 2.95, 5.92], [2.13, 4.92, 2.42], [4.19, 12.33, 9.85], [10.13, 8.76, 14.79], [3.92, 6.28, 13.89], [6.48, 5.72, 5.8], [13.19, 12.72, 7.6], [13.52, 5.2, 6.0]]}}, "density": {"method": "The volume that VASP's r²SCAN+rVV10 gave after the learned potential's quench.", "known_error": "It was about 4% under the measured density in 32 chalcogenide glasses and films.", "g_per_cm3": 4.78}, "thermal_conductivity": {"method": "Calculated by the harmonic theory of Allen and Feldman, in r²SCAN+rVV10 without spin, by our plane-wave PAW DFT code. That relaxed the cell's atoms again at its volume, to 0.003 eV/Å, and found its force constants by perturbation theory, at 300 eV and Γ. They were interpolated to 4×4×4 wavevectors, with the long-ranged forces of the Born charges. A mode's diffusivity sums its couplings to the others by the heat flux, and we gave that sum's delta function a Gaussian's standard deviation of 0.31 meV, which is four spacings of the lower half of the modes. The modes have Bose–Einstein statistics, and the structure is frozen at every temperature. Anharmonicity, the long free paths of sound waves, any electrons' heat and a film's interfaces are left out.", "known_error": "It usually reads low, and it failed its check on changes. For about 35 chalcogenide glasses and films at room temperature, it gave a median of about 0.75 of the measured value, and 0.6 to 1.15 for eight in ten. Most bulk selenides read about 0.7, as did Ge₂Sb₂Te₅, the best-measured film, while one laboratory's films and two Te-rich glasses mostly read high. It followed the changes among bulk Ge–Ga–Se glasses, but among like tellurides it did worse than assuming none. Other temperatures are unchecked, and many such glasses soften or crystallise below 600 K.", "cautions": ["Some of these results are doubtful; see the notes after them."], "at_300_k_w_per_m_k": 0.134, "along_x_y_and_z_at_300_k_w_per_m_k": [0.129, 0.149, 0.124], "by_temperature_w_per_m_k": {"100 K": 0.126, "150 K": 0.131, "200 K": 0.133, "250 K": 0.134, "300 K": 0.134, "400 K": 0.135, "500 K": 0.135, "600 K": 0.135}, "notes_on_the_results": {"cautions": ["In this cell, some interpolated modes away from Γ are imaginary, and are left out."]}}, "dielectric_response": {"method": "Perturbation theory in r²SCAN+rVV10 by our DFT code, on one shifted k-point, with the ions' part from the harmonic modes at Γ. One soft mode can dominate that part in a cell.", "known_error": "These weren't checked against measurements, and defect levels in a quenched cell's gap can inflate them. In 99 chalcogenide cells the electronic constant was a median 6% above that of a method in VASP, and the static one 9%. In this cell, the program warned that the k-points may be too few for this response.", "electronic_dielectric_constant": 12.0, "static_dielectric_constant": 31.5, "mean_born_charges_e": {"P": 1.61, "Se": -1.04, "Te": 0.92}}, "notes_on_the_results": {"remarks": ["One melt gave no relaxation. The relaxation stalled."]}, "run_times": ["r²SCAN+rVV10 relaxation, perturbation theory with a field and Allen–Feldman sums in our DFT code (103 atoms): 4,014 s on 16 vCPUs (AMD EPYC)."]}